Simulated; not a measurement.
{"formula": "Sc2CrC3", "space_group": "Pbam", "property": "surface energy and work function", "of": {"face": "(0 1 0)", "termination": "C, with Sc at 0.49 Å beneath it as cut"}, "method": {"name": "r²SCAN on a slab", "program": "dft", "known_error": "In our r²SCAN tests on four faces of Fe and Ni, work functions were 0.25 to 1.0 eV too low, and Fe's mean surface energy matched measurement; other magnets' are untested."}, "notes": ["The slab was started in the crystal's magnetic order, and no other was tried at the face.", "The surface stress is rough: in our test on one face of a metal, it went from 0.8 to 1.9 N/m with the mesh and the thickness.", "The moments are sizes, for each element's outermost atoms, however deep those lie. Each is within a sphere whose radius is about 0.4 of its atom's shortest bond, so a change in that bond at the face changes the value by that alone.", "The cut breaks 21.1 Sc–C (2.47 Å), 21.1 Sc–Cr (2.81 Å), 10.6 Cr–C (2.08 Å) and 10.6 Sc–Sc (3.39 Å) bonds per nm², for the two new faces together.", "The slab is bare and stoichiometric. A learned potential (PET-OMat) chose its cut and starting positions, from which r²SCAN relaxed it. A reconstruction may have been missed, and no other thickness was tried.", "The remaining notes are on the crystal's structure and ground state.", "r²SCAN puts the magnetic metals Cr, Fe and Co too low in energy beside many of their compounds, so one that has been made can seem unstable, most of all where that element is among its competing phases.", "r²SCAN can give a metal moments that are too large, or that the real one lacks, and can choose the wrong order."], "values": {"surface_energy_J_per_m2": 2.17, "work_function_eV": 3.65, "tensile_surface_stress_averaged_over_directions_N_per_m": 0.3, "outer_atoms_move_out_from_slab_middle_A": {"C": -0.22}, "moment_within_spheres_of_topmost_atoms_μB": {"Cr": 1.6}, "their_moment_within_spheres_in_the_crystal_μB": {"Cr": 1.04}}, "structure": {"cell": {"a": 5.771, "b": 14.095, "c": 3.284}, "sites": [["Sc", "2a", 0, 0, 0], ["Sc", "2d", 0, 0.5, 0.5], ["Sc", "4g", 0.1242, 0.3129, 0], ["Cr", "4h", 0.2013, 0.1539, 0.5], ["C", "4g", 0.1819, 0.5919, 0], ["C", "4h", 0.1053, 0.7784, 0.5], ["C", "4h", 0.1376, 0.8825, 0.5]], "relaxed_in": "r²SCAN", "starting_structure": "a measured one from the Crystallography Open Database", "slab": {"atoms": 24, "thickness_A": 14.1, "surface_cell": {"a": 3.28, "b": 5.77, "gamma": 90.0}}}, "ground_state": {"method": "r²SCAN", "program": "dft", "energy_above_hull_meV_per_atom": 13, "magnetic_order": "ferromagnetic"}, "run_times": {"this_property": ["The learned potential PET-OMat, first guess at the structure, which DFT may not use (24 atoms): 13 s on 4 vCPUs (AMD EPYC).", "The learned potential PET-OMat, screening and relaxations of candidate slabs, 4 runs: from 71 s (at most 96 atoms, 1 face) to 5.8 min (at most 96 atoms, 12 faces) on 16 vCPUs, summing to 13 min.", "r²SCAN relaxation in a fixed cell, 3 runs (spin-polarised, cell with vacuum): from 57 s (24 atoms, 77 k-points, 6 steps) to 14 min (120 atoms, 18 k-points, 7 steps) on 16 vCPUs (AMD EPYC), summing to 17 min.", "r²SCAN single point, 6 runs (spin-polarised): from 62 s (24 atoms, 850 k-points) to 8.8 min (120 atoms, 36 k-points, cell with vacuum) on 16 vCPUs (AMD EPYC), summing to 18 min.", "Together these used 13 vCPU-hours.", "These runs were for 3 cuts of its faces together."]}}